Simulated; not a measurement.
{"series": "HCO* → CO* + H* on Rh(111)", "what_changes": "the layer that covers the face", "about": "These values are gathered from the members' own records, and the series may have further members that aren't given here. A pair of members is compared in the methods that have both. The methods disagree on it if two put it in opposite orders, each by more than any stated margin, and it's otherwise too close to tell if one is within that margin. Signs are counted likewise. A percentage is null where the mean size is within the margin. Agreement between methods doesn't show that they're right.", "quantities": [{"quantity": "the top above the reactants, in eV", "methods_and_checks": ["Plane-wave PAW DFT. rev-vdW-DF2 made the structures and vibrations, from starts that learned potentials proposed, and r²SCAN+rVV10, optB88-vdW and RPBE are single points on those structures. optB88-vdW is close kin to rev-vdW-DF2, so their agreement shows little. RPBE has no dispersion, so it binds large fragments too weakly, to the slab and to each other. A star marks what is adsorbed. Energies are electronic, with no zero-point energy unless they say so. PET-MAD ran with D3 dispersion. A covered cell keeps its whole layer, and no barrier to getting through that is counted. Against 15 barriers of small molecules on Ru, Rh, Ir and NiAl, derived from measurements (three are those of functionals that match molecular beams, one of them RPBE), the mean absolute error was 0.41 eV (46% of the mean size) in rev-vdW-DF2, 0.50 (55%) in r²SCAN+rVV10, 0.35 (39%) in optB88-vdW and 0.16 (18%) in RPBE. On average rev-vdW-DF2 put the 7 from the gas 0.56 eV (77%) too low, the 5 splittings on the surface 0.29 eV (31%) too low and the 3 recombinations 0.28 eV (22%) too high. In rev-vdW-DF2, 29 differences between them of over 0.2 eV (0.87 on average) were 58% off, and 86% had the right sign. So rev-vdW-DF2 missed our pass mark (0.2 eV and 25%, with differences under 50% off and 85% right in sign). RPBE met it. Trends between faces are barely tested. No measured case had a halogen, a precursor or a large ligand, or was on Mo or a silicide. That check is of clean faces. Among spectators only two values were checked, water's binding among O on Ru and CO's barrier to burning among O on Rh (with 0.44 of a layer, against the measured 0.5), and the mean absolute error was 0.18 eV (20% of the mean size) in rev-vdW-DF2, 0.33 (37%) in r²SCAN+rVV10, 0.18 (21%) in optB88-vdW and 0.27 (30%) in RPBE. These are too few for a pass."], "members": [{"member": "none", "rev-vdW-DF2": 0.34, "r²SCAN+rVV10": 0.31, "optB88-vdW": 0.39, "RPBE": 0.35}, {"member": "CO*, 6 in the cell, or 6.0 a nm²", "note": "Its own record lists doubts.", "rev-vdW-DF2": 0.48, "r²SCAN+rVV10": 0.46, "optB88-vdW": 0.52, "RPBE": 0.47}], "agreement": {"margin": 0.05, "all methods but RPBE": {"on_each_member's_sign": {"agree": 2, "disagree": 0}, "on_each_pair's_order": {"agree": 1, "disagree": 0}}, "all methods": {"on_each_member's_sign": {"agree": 2, "disagree": 0}, "on_each_pair's_order": {"agree": 1, "disagree": 0}}, "r²SCAN+rVV10 against rev-vdW-DF2": {"on_each_member's_sign": {"agree": 2, "disagree": 0}, "on_each_pair's_order": {"agree": 1, "disagree": 0}, "mean_difference": -0.025, "mean_absolute_difference_as_percent_of_the_mean_size": 6.1, "mean_absolute_difference_in_changes_between_members_as_percent_of_their_mean_size": 7.1}, "optB88-vdW against rev-vdW-DF2": {"on_each_member's_sign": {"agree": 2, "disagree": 0}, "on_each_pair's_order": {"agree": 1, "disagree": 0}, "mean_difference": 0.045, "mean_absolute_difference_as_percent_of_the_mean_size": 11.0, "mean_absolute_difference_in_changes_between_members_as_percent_of_their_mean_size": 7.1}, "RPBE against rev-vdW-DF2": {"on_each_member's_sign": {"agree": 2, "disagree": 0}, "on_each_pair's_order": {"agree": 1, "disagree": 0}, "mean_difference": 0.0, "mean_absolute_difference_as_percent_of_the_mean_size": 2.4, "mean_absolute_difference_in_changes_between_members_as_percent_of_their_mean_size": 14.3}}}]}